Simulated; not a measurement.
{"formula": "SiP2", "space_group": "Pbam", "property": "lattice thermal conductivity", "of": {"temperature_K": 300}, "method": {"name": "the phonons' Boltzmann equation with three-phonon, four-phonon and isotope scattering, and wave-like tunnelling between branches, on forces from r²SCAN+rVV10", "program": "The DFT code, phono3py 4.13 and FourPhonon 1.3, with our own scripts for the force constants", "known_error": "In our test of r²SCAN+rVV10 near 300 K on 14 crystals of layers or chains, and none of molecules, it was typically a factor of 1.4 from the measured value, and mostly too high."}, "notes": ["The conductivity is a mean over directions, for the perfect lattice as it is at 0 K, whether or not that survives to this temperature.", "The force constants were fitted to the forces in 58 randomly displaced supercells, with Born charges found by perturbation theory with r²SCAN.", "Across weak bonds the value is the least sure: in three layered crystals, other random supercells moved it by 11 to 24%, and the ratio of the best direction to the worst by up to 37%.", "The strongest bonds set the cubic forces' share, which says little of a loosely held atom.", "The carriers' medians are weighted by the heat that each mode carries, and that of the free path needn't be the product of the other two. These medians follow whichever modes still carry the heat, so more scattering can raise them.", "The carriers' speed along a direction is only its part that way, and the figures that name no direction are of the mean.", "Branches are counted from the lowest at each wavevector.", "The phonons' mesh has 255 wavevectors, and a listed mode's share of the heat is that of all its equivalent wavevectors together. The modes nearest Γ also stand for the longer waves that the mesh misses, so their shares, and those of the lowest frequencies, depend on the mesh.", "The grains' walls are taken to scatter every phonon. The values by axis within one grain have the bulk crystal's tunnelling.", "An element's sites are numbered in the order in which the structure lists them.", "Wavevectors q are in the reciprocal axes of the conventional cell.", "The remaining notes are on the crystal's structure and ground state.", "The gap in r²SCAN+rVV10 is typically 20 to 30% too narrow, by our tests."], "values": {"conductivity_W_per_m_K": 36, "conductivity_by_axis_W_per_m_K": {"a": 12, "b": 2.4, "c": 94}, "isotopically_pure_conductivity_W_per_m_K": 37, "conductivity_in_100_nm_grains_W_per_m_K": 15, "conductivity_by_axis_within_one_100_nm_grain_W_per_m_K": {"a": 5.9, "b": 1.0, "c": 40}, "frequency_below_which_heat_is_carried_in_100_nm_grains_cm-1": {"50%": 112, "90%": 210}, "percent_of_heat_by_the_lowest_three_branches_in_100_nm_grains": 24, "lattice_thermal_diffusivity_mm2_per_s": 22, "isochoric_heat_capacity_MJ_per_m3_K": 1.63, "heat_carriers": {"median_free_path_nm": 120, "median_speed_km_per_s": 3.3, "median_lifetime_ps": 30, "percent_of_heat_capacity_that_carries_half_the_heat": 3.8}, "heat_carriers_along_the_best_direction": {"median_speed_km_per_s": 3.2, "median_lifetime_ps": 29, "percent_of_heat_capacity_that_carries_half_the_heat": 3.3}, "heat_carriers_along_the_worst_direction": {"median_speed_km_per_s": 1.3, "median_lifetime_ps": 45, "percent_of_heat_capacity_that_carries_half_the_heat": 0.41}, "frequency_below_which_heat_is_carried_cm-1": {"50%": 94, "90%": 195}, "percent_of_heat_by_frequency_cm-1": {"0 to 50": 17, "50 to 75": 19, "75 to 100": 20, "100 to 125": 14, "125 to 150": 8, "150 to 175": 6, "175 to 200": 8, "200 to 225": 4, "over 225": 4}, "percent_of_heat_by_branch": {"1": 12, "2": 12, "3": 8, "4": 7, "5": 12, "6": 5, "7 to 72": 44}, "modes_that_carry_the_most_heat": [{"branch": 5, "at": "q = (0, 1/3, 1/17)", "equivalent_wavevectors": 4, "frequency_cm-1": 50, "speed_km_per_s": 7.8, "lifetime_ps": 63, "percent_of_heat": 3.0}, {"branch": 5, "at": "q = (1/5, 1/3, 1/17)", "equivalent_wavevectors": 8, "frequency_cm-1": 60, "speed_km_per_s": 6.6, "lifetime_ps": 47, "percent_of_heat": 2.8}, {"branch": 5, "at": "q = (1/5, 0, 1/17)", "equivalent_wavevectors": 4, "frequency_cm-1": 58, "speed_km_per_s": 6.9, "lifetime_ps": 58, "percent_of_heat": 2.0}, {"branch": 4, "at": "q = (0, 0, 1/17)", "equivalent_wavevectors": 2, "frequency_cm-1": 50, "speed_km_per_s": 7.5, "lifetime_ps": 76, "percent_of_heat": 1.4}, {"branch": 2, "at": "q = (0, 0, 1/17)", "equivalent_wavevectors": 2, "frequency_cm-1": 26, "speed_km_per_s": 4.6, "lifetime_ps": 170, "percent_of_heat": 1.2}, {"branch": 6, "at": "q = (1/5, 1/3, 1/17)", "equivalent_wavevectors": 8, "frequency_cm-1": 63, "speed_km_per_s": 6.3, "lifetime_ps": 29, "percent_of_heat": 1.2}, {"branch": 2, "at": "q = (1/5, 0, 1/17)", "equivalent_wavevectors": 4, "frequency_cm-1": 28, "speed_km_per_s": 3.6, "lifetime_ps": 130, "percent_of_heat": 1.1}, {"branch": 3, "at": "q = (1/5, 0, 0)", "equivalent_wavevectors": 2, "frequency_cm-1": 28, "speed_km_per_s": 4.1, "lifetime_ps": 120, "percent_of_heat": 0.8}], "heat_capacity_weighted_anharmonic_linewidth_percent_of_frequency": 0.34, "cubic_forces_at_classical_thermal_displacements_percent_of_harmonic": 14, "four_phonon_percent_of_heat_carrying_phonons_scattering": 7, "tunnelling_percent_of_conductivity": 0}, "structure": {"cell": {"a": 9.917, "b": 14.535, "c": 3.439}, "sites": [["Si", "4g", 0.093, 0.1505, 0], ["Si", "4h", 0.1895, 0.7661, 0.5], ["P", "4g", 0.1709, 0.2959, 0], ["P", "4g", 0.2277, 0.5529, 0], ["P", "4h", 0.0422, 0.8849, 0.5], ["P", "4h", 0.1109, 0.6145, 0.5]], "relaxed_in": "r²SCAN+rVV10", "starting_structure": "a calculated one from the Materials Project"}, "ground_state": {"method": "r²SCAN+rVV10", "program": "dft", "energy_above_hull_meV_per_atom": 23, "magnetic_order": "none"}, "notes_on_the_results": {"notes": ["The conductivity would be 10% higher without four-phonon scattering, and 22% lower in the relaxation-time approximation.", "Our own correction for the longest sound waves, which phono3py's mesh samples poorly, gives 6% of the conductivity.", "By the fitted force constants, the lowest optical mode at Γ is 20 cm⁻¹, moving the atoms mostly along c, with 68% of its kinetic energy on P (18% on P1 and 17% on P3) and 32% on Si (16% on Si2 and 16% on Si1); and the lowest mode of the waves that double the cell, at q = (0, 1/2, 0), is 13 cm⁻¹, moving the atoms mostly along c, with 68% of its kinetic energy on P (17% on P1 and 17% on P3) and 32% on Si (16% on Si2 and 16% on Si1). Under 40 cm⁻¹ the fit can be off by tens of cm⁻¹, and can hide a weak instability.", "A separate calculation of its harmonic spectrum, by frozen waves, found no imaginary mode at its own wavevectors.", "The remaining notes are on the crystal's structure and ground state.", "The crystal lies 23 meV per atom above another structure of this formula, a measured one (COD 8104412) in space group Pa-3, whose strongest bonds, judged by their lengths, form a three-dimensional network."]}, "run_times": {"this_property": ["Drawing of randomly displaced supercells: 2 s on 4 vCPUs (AMD EPYC).", "r²SCAN+rVV10 single point, 62 runs: from 10 s (72 atoms, 5 k-points) to 54 s (120 atoms, 12 k-points) on 16 vCPUs (AMD EPYC), summing to 21 min.", "r²SCAN DFPT permittivity and Born charges with their ground state (24 atoms, 60 k-points, further k-points of its own for the field's response): 94 s on 16 vCPUs (AMD EPYC).", "phono3py and FourPhonon, phonon Boltzmann transport with three-phonon scattering and randomly sampled four-phonon processes, after a fit of force constants to given forces (24 atoms, 255 three-phonon q-points): 5.0 min on 16 vCPUs (AMD EPYC).", "Together these used 7.3 vCPU-hours."]}}